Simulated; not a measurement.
{"what": "The passage of one Al atom through monolayer 1H-MoSe₂ with O in place of one Se of the upper face.", "series": ["Metals through monolayer 1H-MoSe₂ with O in place of one Se of the upper face (the metal changes)", "Al through openings in monolayer 1H-MoSe₂ (the opening changes)", "Al through sheets with O in place of one chalcogen of the upper face (the sheet changes)"], "method": "Plane-wave PAW DFT in our DFT code, with a smooth cutoff about 540 eV, Gaussian smearing of 0.01 eV, a dipole correction and a search for lower electronic states at each minimum and top. Structures, and every value that names no other method, are from r²SCAN+rVV10 on Γ alone, at its own lattice constant. The values of HSE06+rVV10, rev-vdW-DF2, RPBE are single points at those structures, and not their own minima or saddles. HSE06's rVV10 has our DFT code's own fitted damping. RPBE has no dispersion. Each value under energies includes the change that r²SCAN+rVV10 gave on a Γ-centred 3×3 k-mesh. The periodic cell is neutral, with one guest, and the sheet free-standing, with no substrate, metal film or field. Energies are static, with no zero-point or thermal terms, and with collinear spin and no spin–orbit coupling.", "search": "The learned potential PET-MAD-S 1.6 proposed the structures: it dropped the atom on up to ten spots of each face (or of one, where they're alike) and put it at 16 random places in the sheet, all within 2.5 Å of the defect's middle, and relaxed 14 ways through, of which 2 had their minima relaxed in DFT. The minima and tops given here were then relaxed in r²SCAN+rVV10, with every atom free and the cell fixed, the tops by a climbing elastic band. The atom was also dropped into the widest channel in r²SCAN+rVV10 itself. The path is the lowest over all those hops, which may be joined through copies by symmetry. Hops that looked far lower than the highest weren't climbed. No path was tried on which the atom stays behind in place of one of the sheet's, so a lower route may exist.", "lab_check": "The barriers are unchecked, as we found no measured one for a metal's passage through a known opening. Against related measurements, mostly on supported sheets or bulk crystals, r²SCAN+rVV10 missed two of our marks. Taking a top under the free atom's energy plus 0.3 eV as passable, it gave 4 of 5 reported outcomes (3 of them inferred with DFT's help), but not the only one that was blocked, Au at bilayer silica. For K on graphene it gave a binding 46% (0.46 eV) stronger, and a height just over 7% lower, than those on graphite, against marks of 25% and 7%. It met our marks on 6 bond lengths in graphene's holes (1.2% off on average; 4 are EXAFS fits of N-doped carbon powders) and on adatoms' sites and magnetism (5 of 6 right, but not Co's site).", "known_errors": "The search can miss a lower path or minimum. A second one, with other random starts and twice the effort, moved 5 of 58 random cases' barriers by over 0.1 eV: one down by 0.4 eV (53%), and four up by 8 to 14%. Another learned potential led DFT to a barrier over 0.1 eV lower in 2 of 27 (by 4 to 5%), and to such a deeper minimum in 1 of 28 (by 7% of its binding). Cells about twice as large moved 10 barriers by 0.05 eV on average (1.5% of their mean, but 45% of the smallest), and their binding energies by up to 7%, though the cases that depend most on the k-mesh weren't among them. In 4 cases VASP, on the same structures, differed by up to 0.02 eV in the barrier (at most 8%) and up to 0.13 eV in the binding energy (29% of that one).", "definitions": "A minimum counts if the guest has pulled none of the sheet's atoms from its place and lies within 3.3 Å of the defect's axis, or else only where no other was found. A landing is the lowest such one that an atom dropped from that side relaxed into, which can lie within the sheet, or at which the proposed paths stopped at over 2.2 Å from the middle on that side, if the way from there has the same top. A barrier is the path's top over that landing, so it leaves out the energy to get away again afterwards. The binding energy is the free atom's and the empty sheet's, less that of the deepest minimum that counts, which needn't lie on the path. A height is over the sheet's middle plane, as that lies about the atom. The solid metal is fcc Al.", "empty_sheet": {"cell": "Mo27Se53O1", "unstrained_lattice_constant_A": 3.304, "faces_are_alike": false, "widest_straight_channel_radius_to_the_nuclei_A": 1.83, "cell_moment_muB": {"r²SCAN+rVV10": 0.0, "HSE06+rVV10": 0.0, "rev-vdW-DF2": 0.0, "RPBE": 0.0}, "highest_filled_and_lowest_empty_level_from_the_upper_vacuum_eV": {"r²SCAN+rVV10": [-5.63, -4.09], "HSE06+rVV10": [-5.86, -3.95]}, "about": "This is the lowest form that was found from starts near the plain cut. One whose atoms have hopped to other sites could be lower.", "largest_move_as_the_opening_relaxed_A": 0.25}, "free_atom_moment_muB": {"r²SCAN+rVV10": 1.0, "HSE06+rVV10": 1.0, "rev-vdW-DF2": 1.0, "RPBE": 1.0}, "energies": {"barrier_from_above_eV": {"r²SCAN+rVV10": 2.88, "HSE06+rVV10": 2.66, "rev-vdW-DF2": 3.1, "RPBE": 2.91}, "barrier_from_below_eV": {"r²SCAN+rVV10": 1.97, "HSE06+rVV10": 1.75, "rev-vdW-DF2": 2.23, "RPBE": 2.23}, "binding_energy_eV": {"r²SCAN+rVV10": 2.36, "HSE06+rVV10": 2.54, "rev-vdW-DF2": 2.2, "RPBE": 1.55}, "top_over_the_free_atom_eV": {"r²SCAN+rVV10": 0.52, "HSE06+rVV10": 0.12, "rev-vdW-DF2": 0.89, "RPBE": 1.36}, "deepest_minimum_over_the_solid_metal_eV": {"r²SCAN+rVV10": 1.37}, "top_over_the_solid_metal_eV": {"r²SCAN+rVV10": 4.25}, "deepest_minimum_over_an_adatom_on_the_perfect_sheet_eV": {"r²SCAN+rVV10": -1.0, "HSE06+rVV10": -1.05, "rev-vdW-DF2": -0.94, "RPBE": -0.77}, "top_over_an_adatom_on_the_perfect_sheet_eV": {"r²SCAN+rVV10": 1.88, "HSE06+rVV10": 1.6, "rev-vdW-DF2": 2.16, "RPBE": 2.14}}, "agreement": {"barrier_from_above": "The 4 functionals span 0.44 eV (15% of r²SCAN+rVV10's value), and agree on the sign.", "binding_energy": "The 4 functionals span 0.99 eV (42% of r²SCAN+rVV10's value), and agree on the sign.", "top_over_the_free_atom": "The 4 functionals span 1.24 eV (238% of r²SCAN+rVV10's value), and agree on the sign."}, "rates": {"about": "log₁₀ of the passages a second of an atom at the upper landing, by Arrhenius's law with an assumed, and not calculated, attempt frequency of 10¹³ per second. It leaves out getting away on the far side, and the atom's leaving by easier ways.", "at_100_C": {"r²SCAN+rVV10": -25.9, "HSE06+rVV10": -22.9, "rev-vdW-DF2": -28.9, "RPBE": -26.3, "spread_in_decades": 5.9}, "at_400_C": {"r²SCAN+rVV10": -8.6, "HSE06+rVV10": -6.9, "rev-vdW-DF2": -10.2, "RPBE": -8.8, "spread_in_decades": 3.3}}, "landing_from_above": {"height_A": 2.83, "nearest_neighbours_A": {"O": [1.83]}, "guest_hirshfeld_moment_muB": 0.01, "guest_bader_charge_e": 1.03, "largest_move_of_a_sheet_atom_A": 0.07, "cell_moment_muB": {"r²SCAN+rVV10": 1.0, "HSE06+rVV10": 1.0, "rev-vdW-DF2": 1.0, "RPBE": 1.0}, "highest_filled_and_lowest_empty_level_from_the_upper_vacuum_eV": {"r²SCAN+rVV10": [-4.16, -4.04], "HSE06+rVV10": [-4.4, -3.91]}}, "landing_from_below": {"height_A": -3.45, "nearest_neighbours_A": {"Se": [2.65, 2.65, 2.69]}, "guest_hirshfeld_moment_muB": 0.0, "guest_bader_charge_e": 0.92, "largest_move_of_a_sheet_atom_A": 0.14, "cell_moment_muB": {"r²SCAN+rVV10": 1.0, "HSE06+rVV10": 1.0, "rev-vdW-DF2": 1.0, "RPBE": 1.0}, "highest_filled_and_lowest_empty_level_from_the_upper_vacuum_eV": {"r²SCAN+rVV10": [-4.32, -4.11], "HSE06+rVV10": [-4.64, -3.98]}}, "top_of_the_path": {"height_A": -0.77, "nearest_neighbours_A": {"Se": [2.23, 2.42, 2.44], "Mo": [2.46, 2.62]}, "guest_hirshfeld_moment_muB": 0.07, "guest_bader_charge_e": 2.09, "sheet_bonds_opened": ["Mo–Se from 2.54 to 3.26 Å", "Mo–Se from 2.52 to 4.48 Å"], "sheet_bonds_made": ["Mo–Se from 4.05 to 2.73 Å", "Mo–Se from 4.08 to 2.71 Å"], "largest_move_of_a_sheet_atom_A": 1.37, "cell_moment_muB": {"r²SCAN+rVV10": 1.0, "HSE06+rVV10": 1.0, "rev-vdW-DF2": 1.0, "RPBE": 1.0}, "highest_filled_and_lowest_empty_level_from_the_upper_vacuum_eV": {"r²SCAN+rVV10": [-5.03, -4.58], "HSE06+rVV10": [-5.34, -4.45]}, "energy_of_bending_the_sheet_alone_eV": 5.16}, "path": {"about": "From above to below, in r²SCAN+rVV10, without the finer mesh. Energies count from the landing from above, and the images' include the smearing's entropy.", "steps": [{"minimum_eV": 0.0, "height_A": 2.83, "nearest_neighbours_A": {"O": [1.83]}}, {"hop": "climbed", "top_eV": 2.79, "images_height_A": [2.83, 2.83, 2.53, 1.83, 1.29, 0.83, 0.28, -0.06, -0.02], "images_eV": [0.0, 0.0, 0.76, 1.65, 1.98, 2.49, 2.79, 2.77, 2.3], "images_cell_moment_muB": [1.0, 1.0, 1.0, 1.0, 1.0, 1.0, 1.0, 1.0, 1.0]}, {"minimum_eV": 2.3, "height_A": -0.02, "nearest_neighbours_A": {"Se": [2.34, 2.35], "Mo": [2.44, 2.61, 2.88]}}, {"hop": "climbed", "top_eV": 2.95, "images_height_A": [-0.02, -0.06, -0.32, -0.77, -1.05, -0.98], "images_eV": [2.3, 2.77, 2.78, 2.95, 2.25, 2.07], "images_cell_moment_muB": [1.0, 1.0, 1.0, 1.0, 1.0, 1.0]}, {"minimum_eV": 2.07, "height_A": -0.98, "nearest_neighbours_A": {"Se": [2.28, 2.31], "Mo": [2.54, 2.79, 2.88]}}, {"hop": "climbed", "top_eV": 2.26, "images_height_A": [-0.98, -1.41, -1.77, -2.11, -2.56, -3.12, -3.45], "images_eV": [2.07, 2.2, 2.01, 2.26, 2.15, 1.43, 0.95], "images_cell_moment_muB": [1.0, 1.0, 1.0, 1.0, 1.0, 1.0, 1.0], "its_dips_relaxed": [{"minimum_eV": 2.0, "height_A": -1.74, "nearest_neighbours_A": {"Se": [2.26, 2.28, 2.5], "Mo": [2.46]}}]}, {"minimum_eV": 0.95, "height_A": -3.45, "nearest_neighbours_A": {"Se": [2.65, 2.65, 2.69]}}], "crosses_this_far_from_the_axis_A": 2.8, "higher_paths_tops_eV": [3.32]}, "structures": {"about": "Cartesian positions in Å, from r²SCAN+rVV10, of the guest and of 24 of the sheet's atoms about its way.", "cell": [[14.866, 8.583, 0.0], [-14.866, 8.583, 0.0], [0.0, 0.0, 17.0]], "empty": ["Mo 3.28 -1.89 -0.03", "Mo 1.55 0.89 -0.09", "Se 3.20 0.01 1.62", "Se 3.30 0.01 -1.68", "Mo 4.93 0.96 0.00", "Mo -1.55 0.89 -0.10", "O 0.00 0.00 0.93", "Se 0.00 0.00 -1.90", "Mo -3.29 3.79 0.00", "Se -1.61 2.77 1.62", "Se -1.66 2.85 -1.68", "Mo 0.00 3.79 -0.03", "Se 1.61 2.77 1.62", "Se 1.66 2.85 -1.68", "Mo 3.29 3.79 0.00", "Se 4.94 2.85 1.67", "Mo -3.28 -1.90 -0.03", "Se -1.59 -2.78 1.62", "Se -1.64 -2.86 -1.68", "Mo 0.00 -1.78 -0.10", "Se 1.59 -2.78 1.62", "Se 1.64 -2.86 -1.68", "Se -3.20 0.01 1.62", "Se -3.30 0.01 -1.68"], "landing_from_above": ["Al 0.51 0.30 2.73", "Mo 3.28 -1.91 -0.02", "Mo 1.60 0.93 -0.09", "Se 3.23 -0.01 1.65", "Se 3.31 0.00 -1.68", "Mo 4.94 0.97 0.00", "Mo -1.59 0.92 -0.08", "O 0.01 0.00 1.00", "Se 0.01 0.00 -1.84", "Mo -3.30 3.79 0.00", "Se -1.63 2.79 1.64", "Se -1.66 2.86 -1.68", "Mo -0.02 3.79 -0.02", "Se 1.61 2.80 1.64", "Se 1.66 2.87 -1.68", "Mo 3.31 3.80 0.00", "Se 4.95 2.86 1.67", "Mo -3.28 -1.89 -0.03", "Se -1.61 -2.80 1.62", "Se -1.64 -2.87 -1.68", "Mo 0.00 -1.85 -0.08", "Se 1.61 -2.81 1.64", "Se 1.64 -2.87 -1.68", "Se -3.22 0.00 1.63", "Se -3.30 0.02 -1.68"], "landing_from_below": ["Al 1.79 1.03 -3.57", "Mo 3.26 -1.92 -0.04", "Mo 1.49 0.86 -0.16", "Se 3.19 0.04 1.55", "Se 3.35 0.00 -1.69", "Mo 4.99 1.00 -0.01", "Mo -1.58 0.90 -0.12", "O -0.03 -0.02 0.86", "Se -0.09 -0.05 -1.99", "Mo -3.30 3.79 0.01", "Se -1.61 2.75 1.61", "Se -1.69 2.86 -1.70", "Mo -0.03 3.78 -0.04", "Se 1.63 2.74 1.55", "Se 1.68 2.90 -1.69", "Mo 3.36 3.83 -0.01", "Se 4.96 2.86 1.67", "Mo -3.28 -1.90 -0.03", "Se -1.59 -2.78 1.61", "Se -1.66 -2.90 -1.69", "Mo -0.01 -1.82 -0.12", "Se 1.58 -2.77 1.61", "Se 1.63 -2.90 -1.70", "Se -3.21 0.01 1.61", "Se -3.34 0.01 -1.69"], "top_of_the_path": ["Al 1.01 1.67 -1.03", "Mo 3.65 -2.01 0.10", "Mo 1.60 -0.47 0.03", "Se 3.43 -0.04 1.74", "Se 3.44 -0.03 -1.60", "Mo 5.08 0.99 0.03", "Mo -1.70 0.89 -0.15", "O -0.25 -0.13 0.92", "Se -0.20 -0.19 -2.00", "Mo -3.29 3.81 -0.04", "Se -1.56 2.81 1.49", "Se -1.76 2.86 -1.80", "Mo -0.06 3.93 -0.25", "Se 1.66 2.60 1.14", "Se 1.75 3.39 -2.25", "Mo 3.35 3.92 -0.18", "Se 4.89 2.93 1.61", "Mo -3.38 -1.92 -0.02", "Se -1.79 -2.84 1.75", "Se -1.84 -2.99 -1.74", "Mo -0.38 -1.96 -0.05", "Se 1.57 -2.66 1.65", "Se 1.66 -2.70 -1.50", "Se -3.26 0.02 1.61", "Se -3.42 -0.03 -1.72"]}, "run_times": ["relaxation with r²SCAN+rVV10 in our DFT code (3 atoms): 7 s on 8 vCPUs (AMD EPYC).", "starting structures, relaxed by the learned potential PET-MAD-S 1.6 (81 atoms): 52 s on 4 vCPUs (AMD EPYC).", "r²SCAN+rVV10 relaxations in our DFT code, with searches for lower electronic states, 17 runs (81 to 82 atoms): 172 to 650 s each on 16 vCPUs (AMD EPYC).", "a search for resting places and paths, by the learned potential PET-MAD-S 1.6 (82 atoms): 1,329 s on 8 vCPUs (AMD EPYC).", "r²SCAN+rVV10 climbing elastic band in our DFT code, with a search for lower electronic states at its top, 5 runs (82 atoms): 2,257 to 5,908 s each on 16 vCPUs (AMD EPYC).", "single points in our DFT code, with searches for lower electronic states, by r²SCAN+rVV10, rev-vdW-DF2, RPBE, 5 runs (1 to 82 atoms): 330 to 2,223 s each on 16 vCPUs (AMD EPYC).", "HSE06+rVV10 single point in our DFT code, started from r²SCAN+rVV10's, with searches for lower electronic states, 5 runs (1 to 82 atoms): 39 to 136 s each on one H200.", "single points in our DFT code, with searches for lower electronic states, by r²SCAN+rVV10 (81 atoms): 624 s on 16 vCPUs (AMD EPYC).", "r²SCAN+rVV10 relaxation of the solid metal in our DFT code (1 atoms): 16 s on 8 vCPUs (AMD EPYC)."]}